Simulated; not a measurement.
{"formula": "SrNbO3", "space_group": "Pnma", "property": "lattice thermal conductivity", "of": {"temperature_K": 600}, "method": {"name": "the phonons' Boltzmann equation with three-phonon, four-phonon and isotope scattering but none by electrons, and wave-like tunnelling between branches, on forces from r²SCAN", "program": "The DFT code, phono3py 4.13 and FourPhonon 1.3, with our own scripts for the force constants", "known_error": "In our test on six metals, against the lattice's part in published calculations that have the electrons' scattering, three came within 15% and three were about 2 to 4 times too high, and four carbides and nitrides that we checked for their high values were 4 to 9 times too high."}, "notes": ["The conductivity is a mean over directions, for the perfect lattice as it is at 0 K, whether or not that survives to this temperature.", "The force constants were fitted to the forces in 70 randomly displaced supercells, without the long-range forces of Born charges, which need a gap.", "In r²SCAN the crystal has no gap, or one of under 0.1 eV. Heat that electrons carry, which is most of a good metal's, is left out, and so is their scattering of phonons. In our test, InAs, InSb and black phosphorus, whose calculated gaps are under 0.1 eV, came within 13% of their measured conductivities. Cu, TiC and θ-TaN came within 15% of the lattice's part in published calculations that have that scattering, but W was 4 times as high. Al was about 2 to 3.5 times as high as published even without it. TiN, HfN, TaC and NbC, which were checked for their high values, were 4 to 9 times as high as published lattice parts.", "The strongest bonds set the cubic forces' share, which says little of a loosely held atom.", "The carriers' medians are weighted by the heat that each mode carries, and that of the free path needn't be the product of the other two. These medians follow whichever modes still carry the heat, so more scattering can raise them.", "Branches are counted from the lowest at each wavevector.", "The phonons' mesh has 405 wavevectors, and a listed mode's share of the heat is that of all its equivalent wavevectors together. The modes nearest Γ also stand for the longer waves that the mesh misses, so their shares, and those of the lowest frequencies, depend on the mesh. The four-phonon rates are sampled at random, so the lifetime and share of a mode that is scattered mostly that way can be far off.", "Tunnelling between branches is in the conductivity, and is left out of the shares of the heat and of the medians.", "The grains' walls are taken to scatter every phonon. The values by axis within one grain have the bulk crystal's tunnelling.", "An element's sites are numbered in the order in which the structure lists them.", "The heat capacity and the diffusivity too are the vibrations' alone.", "The supercells' electrons are smeared by 0.2 eV, which weakens any anomaly that comes from the Fermi surface.", "Wavevectors q are in the reciprocal axes of the conventional cell."], "caution": "Some of these results are doubtful; see the notes after them.", "structure": {"cell": {"a": 5.687, "b": 8.08, "c": 5.692}, "sites": [["Sr", "4c", 0.0119, 0.25, 0.5001], ["Nb", "4a", 0, 0, 0], ["O", "4c", 0.4965, 0.25, 0.4687], ["O", "8d", 0.224, 0.5158, 0.276]], "relaxed_in": "r²SCAN", "starting_structure": "a measured one from the Crystallography Open Database"}, "values": {"conductivity_W_per_m_K": 2.6, "conductivity_by_axis_W_per_m_K": {"a": 2.6, "b": 2.6, "c": 2.6}, "isotopically_pure_conductivity_W_per_m_K": 2.6, "conductivity_in_100_nm_grains_W_per_m_K": 2.4, "conductivity_by_axis_within_one_100_nm_grain_W_per_m_K": {"a": 2.4, "b": 2.4, "c": 2.4}, "frequency_below_which_heat_is_carried_in_100_nm_grains_cm-1": {"50%": 168, "90%": 436}, "percent_of_heat_by_the_lowest_three_branches_in_100_nm_grains": 31, "lattice_thermal_diffusivity_mm2_per_s": 0.87, "isochoric_heat_capacity_MJ_per_m3_K": 2.98, "heat_carriers": {"median_free_path_nm": 1.8, "median_speed_km_per_s": 3.0, "median_lifetime_ps": 0.62, "percent_of_heat_capacity_that_carries_half_the_heat": 5.8}, "frequency_below_which_heat_is_carried_cm-1": {"50%": 157, "90%": 429}, "percent_of_heat_by_frequency_cm-1": {"0 to 100": 39, "100 to 200": 23, "200 to 300": 14, "300 to 400": 11, "400 to 500": 6, "500 to 600": 3, "over 600": 4}, "percent_of_heat_by_branch": {"1": 17, "2": 12, "3": 7, "4": 1, "5": 1, "6": 0, "7 to 60": 61}, "modes_that_carry_the_most_heat": [{"branch": 3, "at": "q = (1/9, 0, 0)", "equivalent_wavevectors": 2, "frequency_cm-1": 45, "speed_km_per_s": 6.5, "lifetime_ps": 7.7, "percent_of_heat": 2.1}, {"branch": 3, "at": "q = (0, 0, 1/9)", "equivalent_wavevectors": 2, "frequency_cm-1": 43, "speed_km_per_s": 6.4, "lifetime_ps": 7.9, "percent_of_heat": 2.1}, {"branch": 1, "at": "q = (1/9, 1/5, 1/9)", "equivalent_wavevectors": 8, "frequency_cm-1": 42, "speed_km_per_s": 3.2, "lifetime_ps": 8.7, "percent_of_heat": 2.0}, {"branch": 1, "at": "q = (0, 0, 1/9)", "equivalent_wavevectors": 2, "frequency_cm-1": 23, "speed_km_per_s": 3.4, "lifetime_ps": 24, "percent_of_heat": 1.8}, {"branch": 1, "at": "q = (1/9, 0, 1/9)", "equivalent_wavevectors": 4, "frequency_cm-1": 31, "speed_km_per_s": 3.3, "lifetime_ps": 12, "percent_of_heat": 1.6}, {"branch": 2, "at": "q = (0, 1/5, 0)", "equivalent_wavevectors": 2, "frequency_cm-1": 29, "speed_km_per_s": 3.4, "lifetime_ps": 14, "percent_of_heat": 1.5}, {"branch": 1, "at": "q = (1/9, 1/5, 0)", "equivalent_wavevectors": 4, "frequency_cm-1": 40, "speed_km_per_s": 3.7, "lifetime_ps": 6.8, "percent_of_heat": 1.3}, {"branch": 1, "at": "q = (0, 1/5, 1/9)", "equivalent_wavevectors": 4, "frequency_cm-1": 40, "speed_km_per_s": 3.5, "lifetime_ps": 6.8, "percent_of_heat": 1.1}], "heat_capacity_weighted_anharmonic_linewidth_percent_of_frequency": 5.1, "cubic_forces_at_classical_thermal_displacements_percent_of_harmonic": 20, "four_phonon_percent_of_heat_carrying_phonons_scattering": 20, "tunnelling_percent_of_conductivity": 23}, "ground_state": {"method": "r²SCAN", "program": "dft", "energy_above_hull_meV_per_atom": 0, "magnetic_order": "none"}, "notes_on_the_results": {"notes": ["The conductivity would be 22% higher without four-phonon scattering, and unchanged in the relaxation-time approximation.", "Our own correction for the longest sound waves, which phono3py's mesh samples poorly, gives 7% of the conductivity.", "Tunnelling isn't calculated again for the mean values without four-phonon scattering, with one isotope of each element and in grains, but is held at 0.60 W/(m K).", "By the fitted force constants, the lowest optical mode at Γ is 63 cm⁻¹, with 67% of its kinetic energy on O (34% on O1 and 33% on O2) and 33% on Sr; and the lowest mode of the waves that double the cell, at q = (0, 1/2, 0), is 64 cm⁻¹, moving the atoms mostly along a, with 66% of its kinetic energy on Sr, 23% on Nb and 10% on O.", "At 600 K its phonons are strongly damped. Heat then also shifts their frequencies, which is left out, and can change the value by a third or more.", "A separate calculation of its harmonic spectrum, by frozen waves, found no imaginary mode at its own wavevectors."]}, "run_times": {"this_property": ["Drawing of randomly displaced supercells: 3 s on 4 vCPUs (AMD EPYC).", "r²SCAN single point, 74 runs: from 26 s (60 atoms, 30 k-points) to 2.0 min (100 atoms, 36 k-points) on 16 vCPUs (AMD EPYC), summing to 63 min.", "phono3py and FourPhonon, phonon Boltzmann transport with three-phonon scattering and randomly sampled four-phonon processes, after a fit of force constants to given forces (20 atoms, 405 three-phonon q-points): 6.3 min on 16 vCPUs (AMD EPYC).", "Together these used 19 vCPU-hours."]}}